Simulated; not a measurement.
{"formula": "Mg3Au4Ga4", "space_group": "Immm", "property": "relaxed structure and formation energy", "method": {"name": "r²SCAN", "program": "our DFT code", "known_error": "On alloys and other crystals with few anions or none in our tests, it missed measured formation enthalpies by 0.05 eV per atom and volumes by 1.5% on average. Its competing phases and elements may have used any of our builds. Put on one zero, their energies agreed within 0.13 meV per atom in nine of ten, but about one magnetic run in fifty ended in another state."}, "notes": ["The values with spin–orbit coupling rest on a further run, with no atom moved. All the others leave it out. In our tests on six compounds, our DFT code and VASP differed by 0.01 eV per atom on average in the coupling's effect on the formation energy.", "The hull is built from a list of measured and predicted phases of these elements, in the same method. Most of those were relaxed by a learned potential and then loosely by DFT, which in a few left the potential's cell as it was.", "In our tests the cohesive energies of 22 transition metals missed by 0.4 eV per atom on average, and a compound carries its elements' errors in proportion.", "The states at the Fermi level are averaged over about 0.1 eV.", "A label such as Mg1 counts that element's sites, in the structure's order.", "The formation energy is relative to hcp Mg, fcc Au and α-Ga.", "Our list of phases has no other structure of this formula, so none was compared."], "values": {"formation_energy_eV_per_atom": -0.37, "energy_above_hull_meV_per_atom": 46, "cohesive_energy_eV_per_atom": 3.11, "band_gap_eV": 0.0, "states_at_fermi_level_per_eV_per_atom": 0.31, "unenhanced_sommerfeld_coefficient_mJ_per_K2_per_mol_of_atoms": 0.73, "density_g_per_cm3": 9.4, "volume_Å3_per_atom": 18.3, "magnetic_order": "none", "formation_energy_with_spin_orbit_eV_per_atom": -0.391, "band_gap_with_spin_orbit_eV": 0.0, "states_at_fermi_level_with_spin_orbit_per_eV_per_atom": 0.3, "dimensions_of_bonding": 3, "is_polar": false, "nearest_neighbours_Å": {"Au–Ga": 2.54, "Mg–Au": 2.85}, "neighbours": {"Mg1": "6 Au (4 at 2.86 and 2 at 3.42 Å), 2 Mg at 3.41 Å and 8 Ga at 3.47 Å", "Mg2": "6 Au (2 at 2.85 and 4 at 2.90 Å), 3 Mg (1 at 3.02 and 2 at 3.41 Å) and 4 Ga at 3.07 Å", "Au1": "2 Ga at 2.54 Å (154° apart) and 6 Mg (2 at 2.86 and 4 at 2.90 Å)", "Au2": "6 Ga (4 at 2.60 and 2 at 2.71 Å), 3 Mg (2 at 2.85 and 1 at 3.42 Å) and 2 Au at 3.41 Å", "Ga": "4 Au (1 at 2.54, 2 at 2.60 and 1 at 2.71 Å), 2 Ga at 2.90 Å and 4 Mg (2 at 3.07 and 2 at 3.47 Å) [3 more Ga at 3.41 to 3.45 Å]"}, "lowest_mixture_of_other_formulas": [{"formula": "MgAuGa", "space_group": "P-62m", "share_of_atoms": 0.545, "formation_energy_eV_per_atom": -0.447, "structure_is_from": "the Materials Project"}, {"formula": "AuGa2", "space_group": "Fm-3m", "share_of_atoms": 0.273, "formation_energy_eV_per_atom": -0.225, "structure_is_from": "the Materials Project"}, {"formula": "MgAu", "space_group": "Pm-3m", "share_of_atoms": 0.182, "formation_energy_eV_per_atom": -0.61, "structure_is_from": "the Materials Project"}], "energy_above_that_mixture_meV_per_atom": 46}, "structure": {"cell": {"a": 3.413, "b": 8.176, "c": 14.432}, "sites": [["Mg", "2a", 0, 0, 0], ["Mg", "4j", 0.5, 0, 0.3953], ["Au", "4h", 0, 0.2193, 0.5], ["Au", "4i", 0, 0, 0.2368], ["Ga", "8l", 0, 0.2888, 0.3283]], "relaxed_in": "r²SCAN", "before_relaxation": {"source": "a calculated one from the Alexandria database", "space_group": "Immm", "cell": {"a": 3.901, "b": 7.911, "c": 13.782}, "sites": [["Mg", "2a", 0, 0, 0], ["Mg", "4j", 0.5, 0, 0.387], ["Au", "4h", 0, 0.1978, 0.5], ["Au", "4i", 0, 0, 0.2244], ["Ga", "8l", 0, 0.2969, 0.3251]]}}, "notes_on_the_results": {"notes": ["DFT reaches this structure both by itself and after a learned potential has taken the relaxation's first steps. No distortion of lower symmetry was looked for, except any that an order of spins or orbitals brings, so the crystal may be unstable against one.", "No lower state came from starting with parallel spins."]}, "run_times": {"relaxation_and_ground_state": ["The learned potential PET-MAD, first guess at the structure, which DFT may not use (11 atoms): 16 s on 4 vCPUs (AMD EPYC).", "Our DFT code, r²SCAN single point, 6 runs (11 atoms): from 14 s (48 k-points, spin-polarised) to 28 s (480 k-points) on 4 vCPUs, summing to 2.1 min.", "Our DFT code, r²SCAN relaxation (11 atoms, 225 k-points, 7 steps): 12 s on 16 vCPUs (AMD EPYC).", "Our DFT code, r²SCAN relaxation, 2 runs (11 atoms): 16 s (80 k-points, 3 steps) and 24 s (64 k-points, 10 steps) on 4 vCPUs.", "Our DFT code, r²SCAN single point with band energies (11 atoms, 225 k-points, bands at 205 k-points): 13 s on 16 vCPUs (Intel Xeon).", "Our DFT code, r²SCAN single point with density of states (11 atoms, 96 k-points, 768-point k-mesh for the density of states): 13 s on 16 vCPUs (AMD EPYC).", "Our DFT code, r²SCAN+SOC single point with density of states (11 atoms, 96 k-points, 768-point k-mesh for the density of states): 34 s on 16 vCPUs (Intel Xeon).", "Together these used 31 vCPU-minutes."]}}